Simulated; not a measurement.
{"formula": "LaRh3SiB", "space_group": "Cmcm", "property": "relaxed structure and formation energy", "method": {"name": "r²SCAN", "program": "dft", "known_error": "On alloys and other crystals with few anions or none in our tests, it missed measured formation enthalpies by 0.05 eV per atom and volumes by 1.5% on average. Its competing phases and elements may have used any of our builds. Put on one zero, their energies agreed within 0.13 meV per atom in nine of ten, but about one magnetic run in fifty ended in another state."}, "notes": ["A learned potential took the relaxation's first steps, and DFT finished it. No distortion of lower symmetry was looked for, except any that an order of spins or orbitals brings, so the crystal may be unstable against one.", "The hull is built from a list of measured and predicted phases of these elements, in the same method. Most of those were relaxed by a learned potential and then loosely by DFT, which in a few left the potential's cell as it was.", "In our tests the cohesive energies of 22 transition metals missed by 0.4 eV per atom on average, and a compound carries its elements' errors in proportion.", "The states at the Fermi level are averaged over about 0.1 eV.", "A label such as Rh1 counts that element's sites, in the structure's order.", "Our list of phases has no other structure of this formula, so none was compared."], "structure": {"cell": {"a": 5.722, "b": 12.18, "c": 5.735}, "sites": [["La", "4c", 0, 0.2455, 0.25], ["Rh", "4c", 0, 0.7036, 0.25], ["Rh", "8e", 0.2523, 0, 0], ["Si", "4c", 0, 0.895, 0.25], ["B", "4c", 0, 0.5331, 0.25]], "relaxed_in": "r²SCAN", "before_relaxation": {"source": "a calculated one from the Alexandria database", "space_group": "Cmcm", "cell": {"a": 5.763, "b": 12.183, "c": 5.778}, "sites": [["La", "4c", 0, 0.2455, 0.25], ["Rh", "4c", 0, 0.7004, 0.25], ["Rh", "8e", 0.2509, 0, 0], ["Si", "4c", 0, 0.8925, 0.25], ["B", "4c", 0, 0.5293, 0.25]]}}, "values": {"formation_energy_eV_per_atom": -0.863, "energy_above_hull_meV_per_atom": 68, "cohesive_energy_eV_per_atom": 6.05, "band_gap_eV": 0.0, "states_at_fermi_level_per_eV_per_atom": 0.24, "unenhanced_sommerfeld_coefficient_mJ_per_K2_per_mol_of_atoms": 0.56, "density_g_per_cm3": 8.09, "volume_Å3_per_atom": 16.65, "magnetic_order": "none", "dimensions_of_bonding": 3, "is_polar": false, "nearest_neighbours_Å": {"Rh–B": 2.06, "Rh–Si": 2.33, "La–Rh": 2.91}, "neighbours": {"La": "4 Rh (2 at 2.91 and 2 at 2.93 Å), 4 Si (2 at 3.34 and 2 at 3.39 Å) and 1 B at 3.50 Å [4 more B at 3.86 to 3.94 Å]", "Rh1": "1 B at 2.08 Å, 1 Si at 2.33 Å (B–Rh–Si 180°) and 4 La (2 at 2.91 and 2 at 2.93 Å)", "Rh2": "2 B at 2.06 Å (93° apart), 2 Si at 2.40 Å and 4 Rh (1 at 2.83, 2 at 2.87 and 1 at 2.89 Å)", "Si": "5 Rh (1 at 2.33 and 4 at 2.40 Å), 2 B at 3.32 Å and 4 La (2 at 3.34 and 2 at 3.39 Å)", "B": "5 Rh (4 at 2.06 and 1 at 2.08 Å) and 1 La at 3.50 Å"}, "shortest_distances_of_other_pairs_Å": {"Si–Si": 3.84}, "lowest_mixture_of_other_formulas": [{"formula": "LaRh3Si2", "space_group": "Imma", "share_of_atoms": 0.4, "formation_energy_eV_per_atom": -1.118, "structure_is_from": "the Materials Project"}, {"formula": "La2Rh9B6", "space_group": "P6/mmm", "share_of_atoms": 0.283, "formation_energy_eV_per_atom": -0.709, "structure_is_from": "the Materials Project"}, {"formula": "La2Rh5B4", "space_group": "Fmmm", "share_of_atoms": 0.183, "formation_energy_eV_per_atom": -0.762, "structure_is_from": "the Materials Project"}, {"formula": "LaRh2Si", "space_group": "Cmcm", "share_of_atoms": 0.133, "formation_energy_eV_per_atom": -1.071, "structure_is_by_analogy": true}], "energy_above_that_mixture_meV_per_atom": 68}, "notes_on_the_results": {"notes": ["The formation energy is relative to double hcp La, fcc Rh, diamond Si and α-rhombohedral B.", "No lower state came from starting with parallel spins.", "Its electrons could fill whole bands, but these overlap the next by at least 0.87 eV."]}, "run_times": {"relaxation_and_ground_state": ["The learned potential PET-MAD, first guess at the structure, which DFT may not use (12 atoms): 11 s on 4 vCPUs (AMD EPYC).", "r²SCAN single point, 4 runs (12 atoms): from 10 s (144 k-points, light settings) to 25 s (144 k-points, spin-polarised, light settings) on 4 vCPUs, summing to 69 s.", "r²SCAN single point (12 atoms, 480 k-points): 11 s on 16 vCPUs (AMD EPYC).", "r²SCAN relaxation (12 atoms, 200 k-points, 6 steps): 9 s on 16 vCPUs (AMD EPYC).", "r²SCAN single point with band energies (12 atoms, 300 k-points, bands at 207 k-points): 17 s on 16 vCPUs (AMD EPYC).", "Together these used 15 vCPU-minutes."]}}